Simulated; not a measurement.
{"formula": "SbPS4", "space_group": "C222_1", "property": "effective masses", "method": {"name": "r²SCAN+rVV10 without spin–orbit coupling or phonons, as the bare bands' conductivity masses, averaged over each edge's carriers at 300 K", "program": "The DFT code and BoltzTraP2 26.3.1", "known_error": "In our tests against HSE06 with spin–orbit coupling, r²SCAN's mean masses were 8% off for the electrons of 12 semiconductors and 13% off for the holes of nine, which were mostly too light."}, "notes": ["A carrier's mass is the harmonic mean over directions.", "The distance to the next band is the least at one k-point, among the states within 0.1 eV of the edge.", "Spin–orbit coupling on its heavy atoms can change the masses markedly.", "Coordinates of k are in the reciprocal axes of the conventional cell.", "The remaining notes are on the crystal's structure and ground state.", "The gap in r²SCAN+rVV10 is typically 20 to 30% too narrow, by our tests."], "structure": {"cell": {"a": 6.787, "b": 9.178, "c": 9.858}, "sites": [["Sb", "4a", 0.2267, 0, 0], ["P", "4b", 0, 0.2325, 0.25], ["S", "8c", 0.0209, 0.3454, 0.068], ["S", "8c", 0.2565, 0.1222, 0.251]], "relaxed_in": "r²SCAN+rVV10", "starting_structure": "a calculated one from the Alexandria database"}, "values": {"electron_mass_mₑ": 0.69, "electron_masses_by_direction_mₑ": {"along b": 0.48, "along a": 0.78, "along c": 0.99}, "electron_density_of_states_mass_mₑ": 1.0, "effective_density_of_conduction_states_at_300_K_per_cm3": 2.6e+19, "conduction_bottom_at": "near k = (0, 1, 0.38)", "distance_to_the_next_conduction_band_eV": 0.0, "hole_mass_mₑ": 1.2, "hole_masses_by_direction_mₑ": {"along a": 0.86, "along c": 1.0, "along b": 3.9}, "hole_density_of_states_mass_mₑ": 1.8, "effective_density_of_valence_states_at_300_K_per_cm3": 6.2e+19, "valence_top_at": "zone-boundary point k = (0, 1, 0)", "distance_to_the_next_valence_band_eV": 0.0}, "ground_state": {"method": "r²SCAN+rVV10", "program": "dft", "energy_above_hull_meV_per_atom": 83, "magnetic_order": "none"}, "notes_on_the_results": {"notes": ["The remaining notes are on the crystal's structure and ground state.", "The crystal lies 83 meV per atom above another structure of this formula, a measured one (COD 4101248) in space group P-1, whose strongest bonds, judged by their lengths, form chains."]}, "run_times": {"this_property": ["r²SCAN+rVV10 single point with band energies, 6 runs (12 atoms, 32 k-points): from 9 s (bands at 40 k-points) to 44 s (bands at 320 k-points) on 16 vCPUs (Intel Xeon), summing to 2.4 min.", "r²SCAN+rVV10 single point with band energies (12 atoms, 32 k-points, bands at 2 k-points): 13 s on 4 vCPUs (Intel Xeon).", "BoltzTraP2, band interpolation and Boltzmann transport (12 atoms, 8 bands, 612 irreducible k-points): 17 s on 4 vCPUs (Intel Xeon).", "Together these used 41 vCPU-minutes."]}}